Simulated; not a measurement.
{"material": "amorphous Ta₂Zr₂O₉ on GaN", "family": "amorphous insulators on GaN and silicon carbide", "design": {"channel": "GaN", "host": "Zr", "guest": "Ta", "share": 0.5, "nitrogen": 0}, "what": "one cell of amorphous Ta₂Zr₂O₉", "formula": "Ta16Zr16O72", "method": "Quenched from the melt with the learned potential PET-MAD, which also gave the vibrations, and relaxed with its cell in r²SCAN (our DFT code). The gap with vibrations is from one snapshot, so its difference from the gap at rest is noisy. A gap is at Γ. It passes over one filled level for every 20 anions, and up to as many empty ones that are spread over fewer than ten atoms. The optical permittivity is from r²SCAN in VASP.", "check_against_measurements": {"summary": "Barriers for holes were compared with 18 photoemission values from three groups, mostly of simple oxides on GaN. A change of insulator within one group's values was 0.63 eV off, against 1.03 eV for predicting no change, but among the metal oxides alone it was hardly better than predicting no change. Barriers for electrons failed the same check (1.6 eV off, no better than no change), and oxynitrides, the interface's own dipole and the other properties are unchecked.", "properties": {"barrier for holes": {"bar": "missed, with an error in a change of 0.63 eV, where 0.5 was allowed and predicting no change gives 1.03", "least_change_taken_as_resolved": "0.65 eV"}}, "failed": {"barrier for electrons": "an error in a change of 1.63 eV, against a bar of 0.50 and 1.60 for predicting no change"}}, "known_limit": "Against 12 measured cases on GaN and SiC, ten of this method's conduction edges were within about 0.8 eV, as often high as low. MgO's was about 3 eV too low, and that of an oxide of Al and Ti 1.5 eV too high. So a change in the barrier for electrons between insulators was no better than predicting none.", "caveats": ["By our own rule, a cell is partly crystallised if its cations' strongest Bragg peak is over half a perfect crystal's. Glassy ones have 0.15 to 0.4 of it, and some lie between.", "The hybrid's gaps of these glasses can miss those of real films by about 2 eV either way. Silica's is 9.9 eV against a measured 8.9 (Afanas'ev and Stesmans, 2000), and MgO's barriers on GaN are 2.3 eV for holes and 0.1 for electrons, against a measured 1.2 and 2.8 (Supardan and colleagues, 2019)."], "quench_ps": 13.8, "partly_crystallised": false, "density_g_cm3": 6.256, "optical_permittivity_zz": 4.072, "gap_ev": {"r2scan": 4.153, "hse06": 5.216, "dielectric_dependent_pbe0": 5.942, "dielectric_dependent_pbe0_with_vibrations": 5.658}, "cations": {"Ta": {"anions_around": 5.312, "median_bond_angstrom": 1.92}, "Zr": {"anions_around": 6.5, "median_bond_angstrom": 2.142}}, "largest_force_left_ev_angstrom": 0.04, "structure_from_learned_potential": {"lattice_angstrom": [[11.361, 0.0, 0.0], [0.0, 11.361, 0.0], [0.0, 0.0, 11.361]], "sites_fractional": [["O", 0.0735, 0.1114, 0.4922], ["Ta", 0.3449, 0.1174, 0.3015], ["Zr", 0.2982, 0.5473, 0.7709], ["Ta", 0.0383, 0.6826, 0.3402], ["O", 0.3814, 0.7202, 0.357], ["O", 0.1247, 0.1677, 0.2606], ["O", 0.1415, 0.6762, 0.0626], ["Ta", 0.6661, 0.5475, 0.3238], ["Ta", 0.3654, 0.8378, 0.4709], ["O", 0.4907, 0.8168, 0.854], ["O", 0.8011, 0.008, 0.7066], ["O", 0.2913, 0.2578, 0.3659], ["Ta", 0.558, 0.7009, 0.7144], ["Zr", 0.3419, 0.0805, 0.0107], ["O", 0.8448, 0.4693, 0.6738], ["O", 0.7688, 0.9784, 0.055], ["O", 0.4863, 0.4234, 0.0492], ["O", 0.5174, 0.8849, 0.361], ["Zr", 0.8588, 0.3569, 0.8362], ["O", 0.6441, 0.0063, 0.8851], ["Zr", 0.8979, 0.8895, 0.1561], ["Ta", 0.6949, 0.1158, 0.767], ["O", 0.9841, 0.9384, 0.3279], ["O", 0.579, 0.8485, 0.1185], ["O", 0.549, 0.37, 0.7089], ["O", 0.7534, 0.5113, 0.1886], ["O", 0.2549, 0.4322, 0.1776], ["O", 0.0132, 0.6508, 0.504], ["O", 0.1631, 0.3548, 0.985], ["Ta", 0.4957, 0.7571, 0.2292], ["O", 0.1598, 0.7788, 0.292], ["O", 0.2276, 0.9267, 0.6951], ["Zr", 0.148, 0.3636, 0.3248], ["O", 0.5255, 0.4776, 0.3913], ["O", 0.7681, 0.2639, 0.7074], ["O", 0.7481, 0.4654, 0.9061], ["O", 0.3575, 0.2471, 0.9132], ["Ta", 0.3425, 0.8849, 0.8211], ["O", 0.6502, 0.7136, 0.3393], ["O", 0.2487, 0.4875, 0.4148], ["O", 0.8231, 0.7644, 0.0278], ["O", 0.6564, 0.2892, 0.4676], ["Zr", 0.6675, 0.839, 0.9633], ["O", 0.0411, 0.3788, 0.468], ["O", 0.1427, 0.5704, 0.6786], ["O", 0.6954, 0.1898, 0.197], ["Ta", 0.9934, 0.095, 0.3437], ["O", 0.6636, 0.0332, 0.4749], ["O", 0.2273, 0.7759, 0.5227], ["Ta", 0.3884, 0.4566, 0.4867], ["O", 0.6978, 0.7793, 0.7691], ["O", 0.2734, 0.376, 0.7562], ["Zr", 0.1465, 0.258, 0.8269], ["O", 0.3183, 0.9939, 0.4249], ["O", 0.505, 0.1354, 0.3238], ["O", 0.4692, 0.8067, 0.6072], ["O", 0.9609, 0.7264, 0.7413], ["O", 0.343, 0.2164, 0.1431], ["O", 0.0533, 0.9035, 0.0886], ["Ta", 0.1197, 0.0538, 0.6424], ["O", 0.3096, 0.9949, 0.1791], ["O", 0.0323, 0.3467, 0.1742], ["O", 0.9087, 0.7312, 0.2554], ["O", 0.2763, 0.9049, 0.9681], ["O", 0.1614, 0.1298, 0.9917], ["Zr", 0.0065, 0.4828, 0.6006], ["Zr", 0.203, 0.8247, 0.1235], ["Zr", 0.8525, 0.8412, 0.6718], ["Zr", 0.4685, 0.595, 0.0116], ["O", 0.6313, 0.6586, 0.9759], ["O", 0.387, 0.5648, 0.6088], ["Ta", 0.0409, 0.2044, 0.0862], ["O", 0.3045, 0.5233, 0.957], ["O", 0.0678, 0.5414, 0.2652], ["Ta", 0.3349, 0.3578, 0.0479], ["O", 0.7586, 0.9387, 0.2796], ["Ta", 0.6829, 0.882, 0.405], ["O", 0.3896, 0.3111, 0.5564], ["O", 0.0338, 0.1204, 0.7588], ["O", 0.5376, 0.6018, 0.1899], ["Ta", 0.6745, 0.1649, 0.3698], ["O", 0.6301, 0.5888, 0.6266], ["O", 0.0282, 0.3687, 0.753], ["Zr", 0.419, 0.2508, 0.7217], ["O", 0.9369, 0.0996, 0.1622], ["O", 0.7601, 0.5, 0.4444], ["O", 0.0177, 0.9091, 0.6198], ["O", 0.518, 0.0934, 0.0543], ["O", 0.8456, 0.161, 0.3802], ["O", 0.7771, 0.8079, 0.5196], ["Zr", 0.1196, 0.7542, 0.667], ["O", 0.2565, 0.7305, 0.7905], ["O", 0.9547, 0.514, 0.992], ["O", 0.388, 0.0424, 0.8336], ["Zr", 0.1064, 0.5099, 0.0788], ["Zr", 0.7954, 0.58, 0.029], ["Ta", 0.6761, 0.1165, 0.0489], ["O", 0.7246, 0.2126, 0.9194], ["O", 0.2417, 0.1633, 0.6912], ["O", 0.5537, 0.1309, 0.6907], ["O", 0.958, 0.2501, 0.9515], ["O", 0.3776, 0.7316, 0.109], ["O", 0.4726, 0.5982, 0.8182], ["Zr", 0.6878, 0.4111, 0.6058]]}, "structure_after_r2scan": {"lattice_angstrom": [[11.475, -0.052, 0.142], [-0.052, 11.435, 0.209], [0.142, 0.209, 11.146]], "sites_fractional": [["O", 0.0694, 0.112, 0.4893], ["Ta", 0.3466, 0.1148, 0.3057], ["Zr", 0.2957, 0.5489, 0.7699], ["Ta", 0.0346, 0.68, 0.3364], ["O", 0.3796, 0.7148, 0.3614], ["O", 0.1195, 0.1646, 0.2578], ["O", 0.144, 0.6778, 0.0708], ["Ta", 0.6658, 0.5516, 0.3202], ["Ta", 0.365, 0.8321, 0.4734], ["O", 0.4915, 0.8172, 0.8548], ["O", 0.8007, 0.0091, 0.6922], ["O", 0.2798, 0.2424, 0.3744], ["Ta", 0.5632, 0.7036, 0.7175], ["Zr", 0.3452, 0.0831, 0.0121], ["O", 0.8435, 0.4705, 0.6736], ["O", 0.773, 0.978, 0.0483], ["O", 0.4821, 0.4289, 0.05], ["O", 0.5125, 0.8841, 0.3552], ["Zr", 0.8562, 0.3504, 0.8339], ["O", 0.644, 0.0077, 0.8816], ["Zr", 0.8983, 0.8879, 0.1512], ["Ta", 0.6972, 0.1152, 0.7553], ["O", 0.9804, 0.9299, 0.3313], ["O", 0.5783, 0.85, 0.1131], ["O", 0.5492, 0.3657, 0.709], ["O", 0.7541, 0.5147, 0.1843], ["O", 0.2525, 0.4223, 0.1817], ["O", 0.0064, 0.6513, 0.5021], ["O", 0.1644, 0.3526, 0.9862], ["Ta", 0.4929, 0.757, 0.228], ["O", 0.1606, 0.778, 0.3002], ["O", 0.2238, 0.9321, 0.705], ["Zr", 0.1436, 0.3563, 0.3315], ["O", 0.528, 0.476, 0.3903], ["O", 0.7701, 0.265, 0.6981], ["O", 0.7551, 0.4608, 0.9086], ["O", 0.3655, 0.2497, 0.914], ["Ta", 0.3468, 0.8893, 0.8214], ["O", 0.6444, 0.715, 0.3388], ["O", 0.2503, 0.4761, 0.4137], ["O", 0.8233, 0.7669, 0.0227], ["O", 0.6616, 0.2904, 0.4643], ["Zr", 0.6712, 0.8397, 0.9584], ["O", 0.0389, 0.3816, 0.4764], ["O", 0.1393, 0.5793, 0.689], ["O", 0.6969, 0.1858, 0.1922], ["Ta", 0.9874, 0.0862, 0.3422], ["O", 0.6553, 0.0291, 0.472], ["O", 0.2289, 0.7723, 0.5369], ["Ta", 0.3887, 0.4569, 0.4867], ["O", 0.7007, 0.7856, 0.7664], ["O", 0.2731, 0.3784, 0.7567], ["Zr", 0.1434, 0.2603, 0.8257], ["O", 0.318, 0.989, 0.4329], ["O", 0.5035, 0.1416, 0.3289], ["O", 0.4735, 0.8053, 0.6064], ["O", 0.9566, 0.7296, 0.7484], ["O", 0.3445, 0.2141, 0.1451], ["O", 0.0555, 0.9017, 0.0845], ["Ta", 0.1194, 0.0588, 0.6427], ["O", 0.3098, 0.9938, 0.1833], ["O", 0.0308, 0.3464, 0.1773], ["O", 0.9067, 0.7275, 0.2495], ["O", 0.2831, 0.9095, 0.9718], ["O", 0.1649, 0.1327, 0.9904], ["Zr", 0.0064, 0.4894, 0.6044], ["Zr", 0.2025, 0.825, 0.1267], ["Zr", 0.8555, 0.8431, 0.6655], ["Zr", 0.4672, 0.5997, 0.0097], ["O", 0.6333, 0.6582, 0.967], ["O", 0.3841, 0.5651, 0.606], ["Ta", 0.0453, 0.2062, 0.0885], ["O", 0.3, 0.5247, 0.9624], ["O", 0.0703, 0.5385, 0.269], ["Ta", 0.3344, 0.3587, 0.0476], ["O", 0.7578, 0.9344, 0.2754], ["Ta", 0.6765, 0.88, 0.4034], ["O", 0.3924, 0.3099, 0.555], ["O", 0.0305, 0.1233, 0.7581], ["O", 0.5391, 0.6057, 0.1869], ["Ta", 0.6728, 0.1659, 0.3692], ["O", 0.6307, 0.5902, 0.6316], ["O", 0.0269, 0.3712, 0.7542], ["Zr", 0.4205, 0.2451, 0.7238], ["O", 0.9378, 0.0949, 0.1614], ["O", 0.7583, 0.506, 0.4429], ["O", 0.0222, 0.9119, 0.6228], ["O", 0.5189, 0.092, 0.0537], ["O", 0.842, 0.1517, 0.3808], ["O", 0.7737, 0.8085, 0.5173], ["Zr", 0.1208, 0.7624, 0.6848], ["O", 0.2621, 0.7344, 0.7991], ["O", 0.9612, 0.5237, 0.9958], ["O", 0.3921, 0.048, 0.8275], ["Zr", 0.1093, 0.5095, 0.0804], ["Zr", 0.8004, 0.5825, 0.0212], ["Ta", 0.6771, 0.1118, 0.0453], ["O", 0.729, 0.2088, 0.9113], ["O", 0.2393, 0.1679, 0.6904], ["O", 0.558, 0.1328, 0.6815], ["O", 0.9609, 0.2513, 0.9525], ["O", 0.3762, 0.7314, 0.1101], ["O", 0.469, 0.599, 0.818], ["Zr", 0.6886, 0.4132, 0.6035]]}, "run_times": ["r²SCAN and HSE06 on the channel's crystal in our DFT code (4 atoms): 11 s on 16 vCPUs (Intel Xeon).", "melt, quench and vibrations of the glass with PET-MAD, 6 runs (104 atoms): 978 to 2,252 s each on 4 vCPUs (AMD EPYC, Intel Xeon).", "r²SCAN relaxation of the glass in our DFT code, 6 runs (104 atoms): 138 to 628 s each on 16 vCPUs (AMD EPYC, Intel Xeon).", "levels of the glass in our DFT code, once with HSE06 and twice with dielectric-dependent PBE0, 6 runs (104 atoms): 210 to 450 s each on 16 vCPUs (AMD EPYC).", "melt and quench of the insulator on the channel with PET-MAD, 10 runs (281 atoms): 1,207 to 1,515 s each on 16 vCPUs (AMD EPYC).", "r²SCAN relaxation of the stack in our DFT code, 10 runs (371 atoms): 382 to 901 s each on 16 vCPUs (AMD EPYC, Intel Xeon)."]}